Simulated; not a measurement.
{"formula": "Na3Ag3CdCl8", "space_group": "R-3m", "property": "effective masses", "method": {"name": "r²SCAN without spin–orbit coupling or phonons, as the bare bands' conductivity masses, averaged over each edge's carriers at 300 K", "program": "The DFT code and BoltzTraP2 26.3.1", "known_error": "We have no test on bands as narrow as its holes', whose masses depend strongly on the functional, and whose real carriers often hop as small polarons, while in our tests the electrons' masses of 12 semiconductors were 8% off HSE06's."}, "notes": ["A carrier's mass is the harmonic mean over directions.", "The distance to the next band is the least at one k-point, among the states within 0.1 eV of the edge.", "Spin–orbit coupling splits a degenerate valence top, and can make the holes' density-of-states mass lighter.", "The remaining notes are on the crystal's structure and ground state.", "r²SCAN puts Cu's and Ag's filled d levels too high, so such a compound's gap is typically 1 to 2 eV too narrow, and can close."], "structure": {"cell": {"a": 7.945, "c": 19.057}, "sites": [["Na", "9d", 0.5, 0, 0.5], ["Ag", "9e", 0.5, 0, 0], ["Cd", "3b", 0, 0, 0.5], ["Cl", "6c", 0, 0, 0.25], ["Cl", "18h", 0.1572, 0.8428, 0.58]], "relaxed_in": "r²SCAN", "starting_structure": "a calculated one from the Alexandria database"}, "values": {"electron_mass_mₑ": 0.4, "electron_masses_by_direction_mₑ": {"in the ab plane": 0.4, "along c": 0.39}, "electron_density_of_states_mass_mₑ": 0.39, "effective_density_of_conduction_states_at_300_K_per_cm3": 6.2e+18, "conduction_bottom_at": "Γ", "distance_to_the_next_conduction_band_eV": 1.15, "hole_mass_mₑ": 4.2, "hole_masses_by_direction_mₑ": {"in the ab plane": 5.7, "along c": 2.7}, "hole_density_of_states_mass_mₑ": 9.7, "effective_density_of_valence_states_at_300_K_per_cm3": 7.6e+20, "valence_top_at": "Γ", "distance_to_the_next_valence_band_eV": 0.0}, "ground_state": {"method": "r²SCAN", "program": "dft", "energy_above_hull_meV_per_atom": 6, "magnetic_order": "none"}, "notes_on_the_results": {"notes": ["Two bands meet at the valence top, to within 5 meV.", "The remaining notes are on the crystal's structure and ground state.", "The crystal's relaxation began in space group C2/m with 15 atoms in the primitive cell, and ended within 0.03 Å of the higher symmetry of space group R-3m."]}, "run_times": {"this_property": ["r²SCAN single point with band energies, 5 runs (15 atoms, 3×3×3 k-mesh): from 10 s (bands at 50 k-points) to 29 s (bands at 283 k-points) on 16 vCPUs, summing to 1.7 min.", "BoltzTraP2, band interpolation and Boltzmann transport (15 atoms, 7 bands, 576 irreducible k-points): 6 s on 4 vCPUs (AMD EPYC).", "Together these used 27 vCPU-minutes."]}}